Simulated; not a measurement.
{"series": "Scattering at the faces of Ru (hcp), with half of a further layer, on random sites, and then a thin quenched layer of RuO2", "what_changes": "the face", "about": "These values are gathered from the members' own records, and the series may have further members that aren't given here. A pair of members is compared in the methods that have both. The methods disagree on it if two put it in opposite orders, each by more than any stated margin, and it's otherwise too close to tell if one is within that margin. Signs are counted likewise. A percentage is null where the mean size is within the margin. Agreement between methods doesn't show that they're right.", "quantities": [{"quantity": "drift_lost", "methods_and_checks": ["Plane-wave PAW DFT in the DFT code gave the probabilities with which the face reflects each Bloch state at the Fermi level of a half-infinite crystal into each other one. Boltzmann's equation then gave what that costs a current along the face, with the crystal's own band velocities and one mean free path for all states. Nothing is fitted. Structures were relaxed in r²SCAN (with rVV10 under a sheet), in cells about 1 nm wide, but for steps and ordered layers. A learned potential first relaxed any defects and roughness, and annealed or melted any cover that was laid at random, which may have ordered. All methods share those structures. Faces and their endings were chosen by their geometry, and not by their energies. drift_lost is 0 for a face that keeps every electron's velocity along it, and 1 for a diffuse one, and it passes 1 where electrons are turned back. One minus it is the specularity that gives a thick film the same resistivity under Fuchs' boundary condition on this crystal's own Fermi surface. That isn't the one that the free-electron formula would fit, nor the share that keeps its wavevector. The added resistivity times the thickness is for one such face on a film that is much thicker than the mean free path, and doesn't depend on that path. Both are means over the current's directions in the face, unless one is named. A point defect's cross-section is the rise in drift_lost over the flat bare face's, times the area for each defect. The atoms are frozen. Left out are roughness on scales beyond the cell, any conduction by surface states or by a covering layer itself, collisions while an electron lingers at the face, and a thin film's own quantised bands. This method missed its lab check. The main method differed from 14 measured rises in resistivity of thin single-crystal films, of 6 elemental metals, by a factor of 1.8 on average (all too low), with a guessed roughness or cover and the other face diffuse. In the one magnet it was over fourfold too low. It differed from 12 measured effects of covering or roughening a face by a factor of 2.0 on average, and on differences between one metal's covers did hardly better than predicting none. Nearly all of those measurements are from one laboratory. No compound has a firm check. Earlier calculations of scattering at faces missed too. For adsorbates in eight small cells, a cutoff of 570 eV, a thicker slab and a denser self-consistent mesh each moved drift_lost by at most 1.5%, four times the summed k-points by at most 3% (but one bare face's by 7%), and a deeper and finer relaxation by at most 6%. Cells 1.5 times as wide moved it by at most 3% for four rough faces and by +13% for an oxidised one, and raised four lone adsorbates' cross-sections by 0 to 23%. A smearing of 0.2 eV can itself change a face's reflections. Quantum wave packets, in tight-binding models fitted to DFT, were run on wide unrelaxed films 4 to 10 nm thick, with a lifetime of 15 fs. Their rise over the bulk's resistivity was the following multiple of this model's for the same finite film: 1.07 to 1.4 for rough Cu(111) and Cu(100), 1.4 to 1.6 for rough Rh(111), 1.6 to 2.4 for rough Mo(100), 0.8 to 0.9 for flat Cu(111), 1.2 to 1.3 for flat Rh(111), and 1.6 to 1.9 for flat Mo(100). On flat Cu(100) they gave a rise of 2 to 4%, where this model gives under 0.5%."], "members": [{"member": "Ru(0001)", "note": "A whole layer of the conductor is 2.13 Å thick.", "r²SCAN": 0.791, "PBEsol": 0.794, "LAK": 0.786}, {"member": "Ru(10-10), ending in Ru that lies 0.78 Å above the next layer", "note": "A whole layer of the conductor is 2.34 Å thick.", "r²SCAN": 0.825, "PBEsol": 0.821, "LAK": 0.828}], "agreement": {"margin": 0.02, "all methods": {"on_each_member's_sign": {"agree": 2, "disagree": 0}, "on_each_pair's_order": {"agree": 1, "disagree": 0}}, "PBEsol against r²SCAN": {"on_each_member's_sign": {"agree": 2, "disagree": 0}, "on_each_pair's_order": {"agree": 1, "disagree": 0}, "mean_difference": -0.0005, "mean_absolute_difference_as_percent_of_the_mean_size": 0.4, "mean_absolute_difference_in_changes_between_members_as_percent_of_their_mean_size": 20.6}, "LAK against r²SCAN": {"on_each_member's_sign": {"agree": 2, "disagree": 0}, "on_each_pair's_order": {"agree": 1, "disagree": 0}, "mean_difference": -0.001, "mean_absolute_difference_as_percent_of_the_mean_size": 0.5, "mean_absolute_difference_in_changes_between_members_as_percent_of_their_mean_size": 23.5}}}, {"quantity": "one face's added resistivity times the film's thickness, in µΩ cm nm", "methods_and_checks": ["Plane-wave PAW DFT in the DFT code gave the probabilities with which the face reflects each Bloch state at the Fermi level of a half-infinite crystal into each other one. Boltzmann's equation then gave what that costs a current along the face, with the crystal's own band velocities and one mean free path for all states. Nothing is fitted. Structures were relaxed in r²SCAN (with rVV10 under a sheet), in cells about 1 nm wide, but for steps and ordered layers. A learned potential first relaxed any defects and roughness, and annealed or melted any cover that was laid at random, which may have ordered. All methods share those structures. Faces and their endings were chosen by their geometry, and not by their energies. drift_lost is 0 for a face that keeps every electron's velocity along it, and 1 for a diffuse one, and it passes 1 where electrons are turned back. One minus it is the specularity that gives a thick film the same resistivity under Fuchs' boundary condition on this crystal's own Fermi surface. That isn't the one that the free-electron formula would fit, nor the share that keeps its wavevector. The added resistivity times the thickness is for one such face on a film that is much thicker than the mean free path, and doesn't depend on that path. Both are means over the current's directions in the face, unless one is named. A point defect's cross-section is the rise in drift_lost over the flat bare face's, times the area for each defect. The atoms are frozen. Left out are roughness on scales beyond the cell, any conduction by surface states or by a covering layer itself, collisions while an electron lingers at the face, and a thin film's own quantised bands. This method missed its lab check. The main method differed from 14 measured rises in resistivity of thin single-crystal films, of 6 elemental metals, by a factor of 1.8 on average (all too low), with a guessed roughness or cover and the other face diffuse. In the one magnet it was over fourfold too low. It differed from 12 measured effects of covering or roughening a face by a factor of 2.0 on average, and on differences between one metal's covers did hardly better than predicting none. Nearly all of those measurements are from one laboratory. No compound has a firm check. Earlier calculations of scattering at faces missed too. For adsorbates in eight small cells, a cutoff of 570 eV, a thicker slab and a denser self-consistent mesh each moved drift_lost by at most 1.5%, four times the summed k-points by at most 3% (but one bare face's by 7%), and a deeper and finer relaxation by at most 6%. Cells 1.5 times as wide moved it by at most 3% for four rough faces and by +13% for an oxidised one, and raised four lone adsorbates' cross-sections by 0 to 23%. A smearing of 0.2 eV can itself change a face's reflections. Quantum wave packets, in tight-binding models fitted to DFT, were run on wide unrelaxed films 4 to 10 nm thick, with a lifetime of 15 fs. Their rise over the bulk's resistivity was the following multiple of this model's for the same finite film: 1.07 to 1.4 for rough Cu(111) and Cu(100), 1.4 to 1.6 for rough Rh(111), 1.6 to 2.4 for rough Mo(100), 0.8 to 0.9 for flat Cu(111), 1.2 to 1.3 for flat Rh(111), and 1.6 to 1.9 for flat Mo(100). On flat Cu(100) they gave a rise of 2 to 4%, where this model gives under 0.5%."], "members": [{"member": "Ru(0001)", "note": "A whole layer of the conductor is 2.13 Å thick.", "r²SCAN": 5.66, "PBEsol": 5.71, "LAK": 5.63}, {"member": "Ru(10-10), ending in Ru that lies 0.78 Å above the next layer", "note": "A whole layer of the conductor is 2.34 Å thick.", "r²SCAN": 5.58, "PBEsol": 5.57, "LAK": 5.6}], "agreement": {"margin": 0.3, "all methods": {"on_each_member's_sign": {"agree": 2, "disagree": 0}, "on_each_pair's_order": {"agree": 0, "disagree": 0, "too_close_to_tell": 1}}, "PBEsol against r²SCAN": {"on_each_member's_sign": {"agree": 2, "disagree": 0}, "on_each_pair's_order": {"agree": 0, "disagree": 0, "too_close_to_tell": 1}, "mean_difference": 0.02, "mean_absolute_difference_as_percent_of_the_mean_size": 0.5, "mean_absolute_difference_in_changes_between_members_as_percent_of_their_mean_size": null}, "LAK against r²SCAN": {"on_each_member's_sign": {"agree": 2, "disagree": 0}, "on_each_pair's_order": {"agree": 0, "disagree": 0, "too_close_to_tell": 1}, "mean_difference": -0.005, "mean_absolute_difference_as_percent_of_the_mean_size": 0.4, "mean_absolute_difference_in_changes_between_members_as_percent_of_their_mean_size": null}}}]}